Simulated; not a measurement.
{"formula": "La8Ag2Zn", "space_group": "C2/m", "property": "plasma frequency and Fermi velocity", "method": {"name": "r²SCAN", "program": "The DFT code and BoltzTraP2 26.3.1", "known_error": "In our tests on 28 metals, its plasma frequencies missed the measured ones by 13% in the median and were mostly too high, most of all in the magnets Fe and FeSn, at 1.7 and 2.6 times the measured."}, "notes": ["BoltzTraP2 interpolated the bands from 4016 irreducible k-points. The sums over the Fermi surface are at 300 K, without spin–orbit coupling. The plasma frequency is Drude's, unscreened. All electrons are taken to have one mean free path λ, which isn't calculated. Correlations that make electrons heavier are left out."], "values": {"plasma_frequency_eV": 2.56, "rms_fermi_velocity_1e5_m_per_s": 2.63, "resistivity_times_mean_free_path_1e-16_ohm_m2": 21.1, "lowest_plasma_frequency_eV": 2.49, "highest_plasma_frequency_eV": 2.64, "resistivity_times_mean_free_path_along_best_axis_1e-16_ohm_m2": 20.2, "resistivity_times_mean_free_path_along_worst_axis_1e-16_ohm_m2": 22.1}, "structure": {"cell": {"a": 19.068, "b": 5.374, "c": 7.195, "beta": 109.46}, "sites": [["La", "4i", 0.0872, 0, 0.4676], ["La", "4i", 0.1694, 0, 1.0052], ["La", "4i", 0.302, 0, 0.6744], ["La", "4i", 0.4808, 0, 0.2187], ["Ag", "4i", 0.3289, 0, 0.2722], ["Zn", "2a", 0, 0, 0]], "relaxed_in": "r²SCAN", "starting_structure": "a calculated one from the Alexandria database"}, "ground_state": {"method": "r²SCAN", "program": "dft", "energy_above_hull_meV_per_atom": 10, "magnetic_order": "none"}, "notes_on_the_results": {"notes": ["The plasma frequency is 2.64 eV at 2° from the normal to the ab plane, 2.55 along b and 2.49 at 2° from a, with a root mean square of 2.56. On their own k-mesh, these sums have 1.15 states per eV and atom at the Fermi level.", "The resistivity times λ is 20.2 × 10⁻¹⁶ Ω m² at 21° from the normal to the ab plane, 21.3 along b and 22.1 at 3° from [10−1], with a harmonic mean of 21.1."]}, "run_times": {"this_property": ["r²SCAN single point with band energies, 11 runs (11 atoms, 144 k-points): from 21 s (bands at 70 k-points) to 94 s (bands at 1,338 k-points) on 16 vCPUs (AMD EPYC), summing to 10 min.", "BoltzTraP2, band interpolation and Boltzmann transport, 4 runs (11 atoms, 9 bands): from 3 s (70 irreducible k-points) to 17 s (1,352 irreducible k-points) on 4 vCPUs (Intel Xeon), summing to 27 s.", "BoltzTraP2, band interpolation and Boltzmann transport (11 atoms, 9 bands, 4,016 irreducible k-points): 58 s on 32 vCPUs (AMD EPYC).", "Together these used 3.3 vCPU-hours."]}}